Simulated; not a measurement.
{"formula": "RuIn3", "space_group": "P4_2/mnm", "property": "relaxed structure and ground state", "method": {"name": "r²SCAN+D3", "program": "dft", "in_general": "The crystal is relaxed with density functional theory in a plane-wave PAW code, using r²SCAN+D3, with spin. That is r²SCAN, a meta-GGA functional, with the D3(BJ) correction for dispersion forces. DFT starts from a learned potential's guess (PET-MAD or PET-OMat) where that lies near the starting structure, and from the starting structure too where the guess goes far. A few collinear magnetic orders are tried wherever a moment survives, and the relaxation keeps the starting symmetry unless such an order lowers it. All this is at 0 K, for perfectly ordered crystals, without zero-point energy, spin–orbit coupling or a Hubbard U. D3 adds an attraction between pairs of atoms, whose strength goes by their elements and their numbers of neighbours. It is used with Becke–Johnson damping and without its three-body term. D4 has one, but its pair terms differ too, since they depend on charges and have other fitted numbers. In the binding between layers, chains or molecules, that difference outweighed the triples in about half of 38 crystals that we compared. For some elements the pairs' strength can change abruptly with the number of neighbours, which put steps of up to 75 meV per atom in the energies of their measured crystals as we scaled the cells. Such steps turned up with Cr, Mn, Fe, Co, Ni, Ge, Mo, Tc, Ru, Pd, In, Sn, W, Re, Tl and Pb, though seldom with some of them."}, "notes": ["The dispersion term of r²SCAN+D3 can change abruptly with an atom's number of neighbours. As we scaled measured crystals' cells, this put steps of up to 7 meV per atom in the energies of some with Ru, and of up to 5 meV per atom in the energies of some with In. We didn't check this crystal or its elements' references for such a step. One could make its cell and energy wrong."], "values": {"volume_Å3_per_atom": 22.17, "density_g_per_cm3": 8.34, "formation_energy_eV_per_atom": -0.232, "band_gap_eV": 0.36, "least_direct_gap_eV": 0.77, "magnetic_order": "none"}, "structure": {"cell": {"a": 6.996, "c": 7.248}, "sites": [["Ru", "4f", 0.1556, 0.1556, 0], ["In", "4c", 0, 0.5, 0], ["In", "8j", 0.3448, 0.3448, 0.2631]], "relaxed_in": "r²SCAN+D3", "starting_structure": "a calculated one from the Materials Project", "before_relaxation": {"space_group": "P4_2/mnm", "cell": {"a": 7.029, "c": 7.314}, "sites": [["Ru", "4f", 0.1559, 0.1559, 0], ["In", "4c", 0, 0.5, 0], ["In", "8j", 0.3447, 0.3447, 0.2635]]}}, "notes_on_the_results": {"notes": ["Relaxed RuIn₃: space group P4_2/mnm, 16 atoms in the primitive cell, 22.17 Å³ per atom, 8.34 g/cm³", "Neighbours: Ru has 8 In (2 at 2.64, 2 at 2.67 and 4 at 2.77 Å) and 1 Ru at 3.08 Å. In1 has 2 Ru at 2.64 Å (180° apart) and 8 In (4 at 3.15 and 4 at 3.26 Å). In2 has 3 Ru (1 at 2.67 and 2 at 2.77 Å) and 6 In at 3.07 to 3.43 Å.", "Formation energy: −0.232 eV per atom, from hcp Ru (space group P6_3/mmc) and fcc In (space group Fm-3m, not its usual form).", "Magnetism: no moments survive from a start with parallel spins.", "Band gap (r²SCAN+D3): 0.36 eV, indirect, from a point near k = (0.46, 0.42, 0.5) to a point near k = (0, 0, 0.4). The least direct gap is 0.77 eV, at a point near k = (0.4, 0.4, 0). Here k is in the reciprocal axes of the conventional cell."]}, "run_times": {"this_calculation": ["r²SCAN+D3 single point, 3 runs (16 atoms): from 15 s (36 k-points, spin-polarised) to 17 s (128 k-points) on 4 vCPUs (AMD EPYC), summing to 47 s.", "r²SCAN+D3 relaxation (16 atoms, 48 k-points, 4 steps): 15 s on 4 vCPUs (AMD EPYC).", "r²SCAN+D3 single point with band energies, 2 runs (16 atoms, 108 k-points): 13 s (bands at 60 k-points) and 14 s (bands at 34 k-points) on 16 vCPUs (AMD EPYC).", "r²SCAN+D3 single point with band energies (16 atoms, 108 k-points, bands at 20 k-points): 14 s on 4 vCPUs (AMD EPYC).", "s-dftd3, D3 dispersion energies at several volumes (16 atoms): 1 s on 4 vCPUs (Intel Xeon).", "Together these used 12 vCPU-minutes."]}}